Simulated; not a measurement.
{"material": "amorphous Al₅₉Si₂₇Ti₁₄ oxide", "family": "amorphous high-κ oxides", "design": {"base": "Al", "second": "Si", "second_percent": 27, "third": "Ti", "third_percent": 14, "fourth": null, "fourth_percent": 0, "nitrogen": 0}, "nominal_atomic_percent": {"Al": 21.81, "O": 63.03, "Si": 9.98, "Ti": 5.18}, "method": "One cell of this glass, which learned potentials quenched from the melt and DFT then relaxed. One cell's values scatter about the glass's. Springs kept the hot anions from pairing. So fast a quench leaves more disorder than a real glass has, and the composition may really crystallise or unmix. VASP then calculated the cells in r²SCAN+rVV10 at one k-point, without spin. A cell counts as relaxed if no force is over 0.15 eV/Å. A learned potential proposes how the ions follow a strain or a field, and directions in which it slides are pinned. That can leave one cell's modulus a fifth too high. The moduli are Voigt's averages, an upper bound. Neighbours are counted within 1.32 times the cation's usual distance to its three nearest anions, and their means are over the cations. The mean bond length averages each kind of bond's median. The formation energy is from the elements' crystals and molecules, whose runs had their own cutoff and k-meshes, with no correction. The electrons' responses are plain r²SCAN's. The spectrum is of independent electrons on a finer mesh, with the empty bands raised by HSE06's shift. Tauc's line is fitted where α is 30,000 to 200,000 per cm, and no gap is given where it ends well below the cells' lowest transitions. The index is at 633 nm, from ε∞ in a finite field, with that spectrum's dispersion.", "check_against_measurements": {"summary": "Against measurements on dense films and bulk glasses of oxides and oxynitrides, this method's mean error, and its root-mean-square error in a change, were: density 1% low and 5% (45 cases); Young's modulus 18% low and 21% (29 cases); index 1% high and 3% (34 cases); dielectric constant κ 3% low and 37% (76 cases); Tauc gap 13% low and 23% (31 cases, and 1 with no value). Over amorphous materials of all sorts, they were 1% high and 2% for 50 bond lengths, and 1% high and 13% for 53 coordination numbers. No formation energy or thermal conductivity was compared.", "properties": {"density": {"bar": "met", "least_change_taken_as_resolved": "12%"}, "Young's modulus": {"bar": "missed, with an error in a change of 21% (23% among films), against a bar of 11% and 64% for predicting no change", "least_change_taken_as_resolved": "26%"}, "refractive index": {"bar": "missed, with an error in a change of 4.1% among films, against a bar of 3.5% and 19% for predicting no change", "least_change_taken_as_resolved": "7%"}, "dielectric constant κ": {"bar": "missed, with an error in a change of 37% (45% among films), against a bar of 15% and 90% for predicting no change", "least_change_taken_as_resolved": "57%"}, "Tauc gap": {"bar": "missed, with an error in a change of 23%, against a bar of 9% and 39% for predicting no change", "least_change_taken_as_resolved": "26%"}, "mean bond length": {"bar": "missed, with an error in a change of 2.7% among films, against a bar of 2% and 22% for predicting no change", "least_change_taken_as_resolved": "4%"}, "mean coordination number": {"bar": "missed, with an error in a change of 13% (15% among films), against a bar of 10% and 69% for predicting no change", "least_change_taken_as_resolved": "17%"}}}, "atoms_in_the_cell": {"Al": 22, "O": 63, "Si": 10, "Ti": 5}, "density_g_per_cm3": 2.896, "youngs_modulus_gpa": 106.612, "mean_coordination": 4.405, "mean_bond_length_angstrom": 1.774, "formation_energy_ev_per_atom": -3.129, "bulk_modulus_gpa": 77.74, "shear_modulus_gpa": 41.926, "failures": [], "structure_from_the_learned_potential": {"cubic_cell_side_angstrom": 10.719, "positions_angstrom": {"Al": [[0.531, 8.205, 2.699], [10.212, 7.968, 8.666], [8.398, 9.321, 2.858], [5.511, 5.323, 10.401], [4.306, 8.22, 10.032], [2.721, 1.904, 6.551], [1.886, 7.033, 10.695], [4.392, 0.688, 9.1], [10.714, 0.524, 1.978], [6.242, 3.558, 2.476], [5.36, 6.015, 3.867], [6.015, 2.032, 6.985], [1.26, 4.877, 7.016], [4.109, 3.566, 5.115], [1.344, 10.66, 7.877], [8.219, 3.933, 10.533], [9.936, 6.421, 0.128], [1.621, 2.588, 3.428], [9.07, 3.171, 2.645], [7.053, 10.122, 7.914], [2.491, 1.957, 0.605], [7.414, 7.705, 10.609]], "O": [[0.26, 1.325, 8.753], [0.974, 0.897, 3.603], [2.156, 3.187, 10.017], [6.785, 5.504, 2.988], [2.659, 2.98, 2.04], [9.43, 1.604, 2.011], [5.933, 0.718, 8.152], [9.987, 7.599, 6.973], [4.819, 4.274, 3.679], [0.296, 7.183, 4.154], [1.798, 8.974, 7.135], [7.034, 1.256, 5.846], [6.711, 8.869, 6.823], [0.049, 9.679, 8.808], [9.93, 4.634, 0.031], [2.482, 2.848, 4.934], [2.115, 5.19, 3.343], [4.762, 10.043, 2.146], [7.699, 2.758, 3.785], [6.503, 0.68, 0.51], [9.53, 1.319, 5.048], [0.557, 6.882, 9.558], [0.0, 9.639, 5.187], [4.181, 8.032, 6.765], [2.718, 5.583, 0.536], [4.48, 2.476, 8.972], [8.917, 7.477, 9.708], [7.121, 9.343, 9.593], [1.89, 6.546, 6.806], [5.384, 1.981, 2.451], [6.389, 3.704, 7.327], [8.311, 6.563, 1.093], [5.656, 7.155, 10.524], [0.368, 4.769, 5.559], [5.853, 7.174, 4.992], [8.962, 2.679, 9.524], [2.132, 8.842, 3.087], [1.195, 0.89, 6.26], [3.095, 8.234, 0.648], [8.652, 0.1, 7.877], [3.989, 1.077, 0.311], [7.748, 10.663, 3.679], [4.37, 4.917, 8.896], [0.107, 4.382, 8.21], [7.647, 9.108, 1.215], [2.487, 3.58, 7.486], [2.888, 0.771, 8.01], [3.048, 7.372, 9.071], [8.341, 7.69, 3.442], [9.298, 5.184, 3.075], [7.741, 3.578, 1.443], [5.063, 4.445, 1.146], [0.49, 7.15, 1.273], [4.453, 2.138, 6.117], [1.201, 0.88, 0.815], [4.232, 6.794, 2.744], [4.433, 9.714, 9.359], [0.116, 3.428, 3.204], [6.074, 6.417, 7.542], [4.388, 4.952, 6.168], [10.155, 9.573, 2.41], [7.057, 4.959, 9.829], [9.088, 0.117, 10.505]], "Si": [[9.726, 0.302, 9.018], [7.937, 1.296, 4.548], [0.182, 0.52, 5.013], [5.759, 7.659, 6.501], [5.161, 0.772, 1.457], [2.812, 7.719, 7.499], [8.17, 6.282, 2.708], [7.588, 10.315, 0.108], [3.335, 3.54, 8.925], [5.421, 4.949, 7.426]], "Ti": [[3.353, 4.853, 2.003], [3.69, 8.545, 2.358], [10.65, 3.247, 9.499], [0.495, 8.012, 5.835], [0.366, 5.196, 3.88]]}}, "structure_relaxed_by_dft": {"cubic_cell_side_angstrom": 10.675, "positions_angstrom": {"Al": [[0.515, 8.142, 2.706], [10.145, 8.101, 8.676], [8.353, 9.257, 2.844], [5.56, 5.236, 10.324], [4.298, 8.138, 10.004], [2.7, 1.861, 6.511], [1.862, 7.004, 10.663], [4.356, 0.658, 9.067], [10.613, 0.51, 1.93], [6.21, 3.538, 2.465], [5.311, 5.974, 3.887], [5.989, 1.991, 6.92], [1.31, 4.872, 6.949], [4.078, 3.537, 5.076], [1.277, 10.653, 7.879], [8.214, 3.752, 10.465], [9.869, 6.386, 0.09], [1.611, 2.553, 3.396], [9.023, 3.176, 2.662], [7.064, 10.133, 7.877], [2.482, 1.953, 0.602], [7.382, 7.696, 10.568]], "O": [[0.351, 1.468, 8.706], [0.961, 0.87, 3.559], [2.166, 3.203, 9.964], [6.735, 5.452, 3.003], [2.657, 2.966, 2.028], [9.34, 1.587, 2.073], [5.856, 0.692, 8.087], [9.928, 7.61, 6.994], [4.768, 4.235, 3.634], [0.278, 7.128, 4.159], [1.762, 8.95, 7.147], [6.988, 1.185, 5.799], [6.751, 8.863, 6.787], [10.636, 9.811, 8.774], [9.878, 4.566, 10.649], [2.459, 2.817, 4.901], [2.106, 5.167, 3.344], [4.767, 9.965, 2.131], [7.633, 2.765, 3.792], [6.468, 0.683, 0.489], [9.478, 1.317, 5.014], [0.536, 6.951, 9.524], [10.653, 9.585, 5.148], [4.193, 8.052, 6.779], [2.67, 5.534, 0.525], [4.484, 2.458, 9.002], [8.858, 7.444, 9.657], [7.121, 9.322, 9.539], [1.91, 6.539, 6.742], [5.357, 1.952, 2.46], [6.373, 3.665, 7.221], [8.248, 6.497, 1.067], [5.668, 7.065, 10.444], [0.347, 4.699, 5.553], [5.788, 7.218, 4.934], [9.071, 2.433, 9.58], [2.119, 8.783, 3.086], [1.173, 0.881, 6.229], [3.082, 8.173, 0.666], [8.552, 0.351, 7.94], [3.946, 1.042, 0.329], [7.687, 10.605, 3.63], [4.398, 4.903, 8.815], [0.226, 4.436, 8.238], [7.578, 9.047, 1.218], [2.522, 3.567, 7.431], [2.867, 0.763, 7.985], [3.041, 7.308, 9.039], [8.299, 7.63, 3.426], [9.246, 5.126, 3.058], [7.707, 3.545, 1.43], [5.049, 4.403, 1.111], [0.457, 7.068, 1.292], [4.426, 2.121, 6.081], [1.12, 0.961, 0.768], [4.205, 6.713, 2.707], [4.427, 9.657, 9.393], [0.128, 3.412, 3.157], [6.103, 6.401, 7.461], [4.409, 4.961, 6.075], [10.104, 9.51, 2.386], [7.053, 4.741, 9.702], [9.083, 0.099, 10.559]], "Si": [[9.578, 0.728, 9.101], [7.889, 1.278, 4.502], [0.171, 0.506, 4.976], [5.766, 7.676, 6.46], [5.139, 0.75, 1.455], [2.807, 7.715, 7.479], [8.119, 6.226, 2.688], [7.57, 10.272, 0.123], [3.369, 3.538, 8.865], [5.443, 4.938, 7.345]], "Ti": [[3.351, 4.842, 1.993], [3.683, 8.486, 2.371], [0.138, 3.291, 9.5], [0.47, 7.976, 5.841], [0.362, 5.163, 3.874]]}}, "run_times": ["melt and quench on the learned potential PET-MAD-S 1.6 (with VASP's single points, to correct its pressure), 6 runs (100 to 103 atoms): 5,352 to 9,787 s each on 4 vCPUs (AMD EPYC, Intel Xeon).", "r²SCAN+rVV10 relaxation in VASP, 6 runs (100 to 103 atoms): 242 to 1,423 s each on 16 vCPUs (AMD EPYC).", "r²SCAN response to a field in VASP, 4 runs (100 to 103 atoms): 609 to 1,912 s each on 16 vCPUs (AMD EPYC, Intel Xeon).", "r²SCAN+rVV10 force constants in VASP, 4 runs (100 to 103 atoms): 628 to 725 s each on 16 vCPUs (AMD EPYC, Intel Xeon).", "r²SCAN+rVV10 elastic constants in VASP, 6 runs (100 to 103 atoms): 749 to 1,285 s each on 16 vCPUs (AMD EPYC).", "HSE06 levels in VASP, 4 runs (100 to 103 atoms): 128 to 176 s each on 16 vCPUs (AMD EPYC).", "r²SCAN optical spectrum in VASP, 4 runs (100 to 103 atoms): 438 to 747 s each on 16 vCPUs (AMD EPYC, Intel Xeon)."]}